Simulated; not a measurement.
{"kind": "the pinning of a ferroelectric domain wall by a point defect", "material": "GaN", "phase": "wurtzite (P6₃mc), whose non-polar parent has flat hexagonal layers. That phase is assumed, and needn't be the stable one, nor switch in practice", "condition": "on its own relaxed lattice", "wall": "180° wall on (10-10), the zigzag inversion boundary IDB*", "defect": "B in place of Ga, neutral", "site": "at (0.333, 0.667, 0) of the non-polar parent's cell", "method": "Plane-wave PAW DFT at 0 K, with no applied field and no zero-point energy, in our DFT code, whose builds are named with the runs below. The main method is r²SCAN+rVV10, on whose forces the structures were relaxed. The periodic cell has 216 sites and two walls, and is 25 Å long. Its vectors are held at the clean cell's, midway through a step. The defect repeats every 9.5 Å along the wall, one to 99 Å², and every energy is for that area. One wall was put at 4 places, 2.8 Å apart. At each, the defect began on its own site, wherever the switching had carried that, and its diffusion wasn't searched. Deep in a domain the defect lies 7.3 Å or more from either wall. Each time DFT relaxed it, the learned potential PET-MAD then relaxed 11 shaken copies, and DFT tried the lowest other forms that it found, and those from the wall's other places, if any. A wall's stated distance leaves out any slide or lean of under a fifth of a step. At its lowest place, the host's moves and any empty site count from a clean cell whose wall lies only about there, which can shift them by 0.1 Å or more. A climbing elastic band joins each place to the next. It began on the clean wall's path, and on another too where PET-MAD found a lower one from other orders of the moving rows. The wall was held flat, so that all the rows of atoms in one plane reverse together, and PET-MAD proposed the band's steps. A wall that moves row by row meets lower barriers. The values in r²SCAN, PBEsol, LDA and HSE06 are single points on the main method's structures, stretched to each one's own lattice, which tend to agree better than separate relaxations would. Our DFT code's energies are on a shifted 2×2×1 k-mesh, at a cutoff of 540 eV (510 in HSE06). Its search for lower electronic states was on for each of those points, which were closed shells, without spin.", "numerical_checks": "For 55 cases in AlN, GaN and ZnO, a cell of 1.5 or 2 times the area, with longer columns, changed 54 bindings by 0.012 eV on average (7% of their mean size, and 0.15 eV at most, though some under 0.04 eV rose by half or more), and one by 0.22 eV, or 46% (GaN's N vacancy with a charge of +3, which took another form in the wider cell). But the barrier through the defect, less the clean wall's, fell in 46 of the 47 that have one, on average by about 100% of its mean size, and in nine enough to change its sign. For three defects in PbTiO₃, at 2.25 times the area, those two changes were 27% and 87%. For six at HfO₂'s Pbca wall, at twice the area, they were 7% and 104%, and for a charged vacancy the second changed sign. At another of HfO₂'s (010) walls three bindings fell by 8 to 38%, most for a charged vacancy that had held the wall partway through a step. So barriers, and such bindings, hold only for the cell that is named. Other walls of fluorites, and the niobates, hadn't been compared so. In 16 cases VASP's bindings on the same structures differed by 4% on average. Three times as many shaken copies changed none of 15 defects in AlN, HfO₂ and PbTiO₃ by over 1 meV, but shakes can miss a lower form altogether. Only fluorites can have had such starts, and the method says if they did. ", "series": ["The 180° wall on (10-10), the zigzag inversion boundary IDB*, in GaN, on its own relaxed lattice, with a defect at (0.333, 0.667, 0) of the non-polar parent's cell, in a supercell of 216 sites, changing the defect"], "lab_check": "No measured barrier or binding energy was found, nor any directly measured wall energy, so those are unchecked. The main method met five of six marks on walls' structure and gap, which were set beforehand. At GaN's (10-10) wall one domain's Ga layers lie 7.5 pm along c from the other's N layers, against a measured 8 ± 1 (7% less), and the wall expands by 4.7 pm, against 0 ± 4, which is the miss (1.7% of the planes' spacing; Labat et al., doi:10.1021/acsnano.5b03857). That plane is lower than (11-20), as is seen. The gap there is unchanged within 0.4%, where luminescence suggests a fall of 0.55% (arXiv:1607.04036). That met its mark only barely, so small changes of a gap shouldn't be trusted. In GaN with 31% Sc, the steps between facing columns are 2% larger for the metals, and 15% smaller for N, than those imaged in a film that its authors modelled at that share (arXiv:2312.08645).", "frame": "The wall lies in the xy plane, with the domain A above it and B below, and a step moves it upwards, so that B grows. From the non-polar parent, A's cations are shifted against its anions towards +x, and B's towards −x, and at a 90° wall both towards +z as well. A row is a line of atoms along x.", "meanings": "The binding energy is how far the lowest of the wall's places lies below the defect deep in the domain that it prefers. It's about zero or negative for a defect that repels the wall. The highest climb is the largest rise from any place to a later one as the wall passes, where steps beyond those calculated are taken to have the clean barrier.", "binding_energy_eV": {"r²SCAN+rVV10": 0.175, "r²SCAN": 0.181, "PBEsol": 0.171, "LDA": 0.178, "HSE06": 0.19}, "energy_deep_in_B_less_that_deep_in_A_eV": {"r²SCAN+rVV10": 0.0, "r²SCAN": 0.0, "PBEsol": 0.0, "LDA": 0.0, "HSE06": 0.0}, "clean_wall's_barrier_eV": {"r²SCAN+rVV10": 3.439, "r²SCAN": 3.418, "PBEsol": 3.305, "LDA": 3.459, "HSE06": 3.425}, "barrier_of_the_step_through_the_defect_upwards_and_downwards_eV": {"r²SCAN+rVV10": [3.211, 3.208], "r²SCAN": [3.179, 3.167], "PBEsol": [3.085, 3.095], "LDA": [3.236, 3.252], "HSE06": [3.186, 3.166]}, "highest_climb_to_pass_the_defect_upwards_and_downwards_eV": {"r²SCAN+rVV10": [3.614, 3.614], "r²SCAN": [3.599, 3.599], "PBEsol": [3.476, 3.476], "LDA": [3.636, 3.636], "HSE06": [3.615, 3.615]}, "agreement": "The methods agree on the sign of the defect's binding energy to the wall, and span 10% of the largest value. The methods agree on the sign of the barrier of the step through the defect, as the mean of its two directions, less the clean wall's, and span 14% of the largest value. The methods agree on the sign of the highest climb to pass the defect, in the harder direction, less the clean wall's barrier, and span 10% of the largest value.", "as_the_wall_passes": {"states": ["defect deep in A", "wall 3.7 Å below the defect", "top of band 1", "wall 0.9 Å below the defect", "top of band 2", "wall 1.8 Å above the defect", "top of band 3", "wall 4.6 Å above the defect", "defect deep in B"], "energies_eV": {"r²SCAN+rVV10": [0.0, -0.01, 3.279, -0.175, 3.036, -0.172, 3.399, -0.003, 0.0], "r²SCAN": [0.0, -0.008, 3.259, -0.181, 2.998, -0.169, 3.382, -0.003, 0.0], "PBEsol": [0.0, -0.009, 3.139, -0.161, 2.923, -0.171, 3.266, -0.003, 0.0], "LDA": [0.0, -0.01, 3.288, -0.161, 3.074, -0.178, 3.416, -0.003, 0.0], "HSE06": [0.0, -0.007, 3.265, -0.19, 2.996, -0.17, 3.389, -0.003, 0.0]}}, "in_r²SCAN+rVV10": {"clean_wall_energy_mJ_per_m2": 343, "single_domain": {"lattice_Å": {"a": 3.177, "c": 5.174}, "change_of_polarisation_as_the_wall_passes_by_Berry_phases_µC_per_cm2": 268.4}, "deep_in_A": {"B in place of Ga": {"distances_to_the_nearest_counter_ions_Å": [1.65, 1.67, 1.67, 1.67, 3.27], "Bader_charge": 2.19}, "furthest_move_of_a_host_atom": "N, by 0.28 Å"}, "deep_in_B": {"B in place of Ga": {"distances_to_the_nearest_counter_ions_Å": [1.65, 1.67, 1.67, 1.67, 3.27], "Bader_charge": 2.19}, "furthest_move_of_a_host_atom": "N, by 0.29 Å"}, "at_the_lowest_of_the_wall's_places": {"B in place of Ga": {"distances_to_the_nearest_counter_ions_Å": [1.65, 1.66, 1.66, 1.67, 3.31], "Bader_charge": 2.2}, "furthest_move_of_a_host_atom": "N, by 0.30 Å"}}, "from_the_last_filled_level_to_the_first_empty_one_on_the_k-mesh_deep_in_A_deep_in_B_and_at_the_lowest_place_eV": {"r²SCAN+rVV10": [3.26, 3.26, 3.26], "HSE06": [4.09, 4.09, 4.09], "with_the_walls_and_no_defect": {"r²SCAN+rVV10": 3.28, "HSE06": 4.11}}, "structure_in_r²SCAN+rVV10": {"about": "The atoms within 3.9 Å of the defect at the lowest of the wall's places, in Å from it.", "atoms": ["B 0.000 0.000 0.000", "N 1.645 -0.001 0.065", "N -0.599 1.355 0.738", "N -0.599 -1.357 0.738", "N -0.213 0.000 -1.661", "Ga 1.757 -0.001 -1.880", "Ga 2.474 1.569 0.869", "Ga 2.474 -1.570 0.869", "Ga -0.043 1.538 2.649", "Ga -0.043 -1.539 2.649", "Ga -2.573 1.534 0.813", "Ga -2.573 -1.535 0.813", "Ga -0.074 3.119 -0.006", "Ga -0.074 -3.121 -0.006", "Ga -0.784 1.555 -2.723", "Ga -0.784 -1.556 -2.723", "N -3.313 -0.001 -0.033", "N 1.897 1.585 2.719", "N 1.897 -1.586 2.719", "N -0.694 -0.001 3.619", "N 1.901 3.176 -0.005", "N 1.901 -3.177 -0.005", "N -0.154 3.179 -1.936", "N -0.154 -3.180 -1.936", "Ga -3.368 0.000 -1.960"]}, "run_times": ["r²SCAN+rVV10 relaxation of the unit cell in our DFT code, with starts or steps proposed by the learned potential PET-MAD, and its Berry phases (4 atoms): 25 s on 8 vCPUs (AMD EPYC).", "r²SCAN+rVV10 relaxations and elastic bands of a clean wall in our DFT code, with starts or steps proposed by the learned potential PET-MAD (36 atoms): 317 s on 8 vCPUs (AMD EPYC).", "r²SCAN+rVV10 single points in our DFT code, with a search for lower electronic states (36 atoms): 57 s on 8 vCPUs (AMD EPYC).", "r²SCAN+rVV10 relaxations and elastic bands of the clean wall in the defect's cell, in our DFT code, with starts or steps proposed by the learned potential PET-MAD (216 atoms): 1,372 s on 32 vCPUs (AMD EPYC).", "r²SCAN+rVV10 relaxations of the defect with the wall at one place, in our DFT code, with starts or steps proposed by the learned potential PET-MAD, 6 runs (216 atoms): 132 to 238 s each on 16 vCPUs (AMD EPYC).", "r²SCAN+rVV10 relaxations in our DFT code, where the defect's forms at the wall's places differed, from each other's: 5 s on 16 vCPUs (AMD EPYC).", "r²SCAN+rVV10 elastic bands of one step of the wall, in our DFT code, with starts or steps proposed by the learned potential PET-MAD, 3 runs (216 atoms): 979 to 1,275 s each on 16 vCPUs (AMD EPYC).", "r²SCAN+rVV10 single points in our DFT code, with a search for lower electronic states, 2 runs (216 atoms): 288 to 484 s each on 16 vCPUs (AMD EPYC).", "r²SCAN relaxation of the unit cell in our DFT code, with starts or steps proposed by the learned potential PET-MAD, and its Berry phases (4 atoms): 25 s on 8 vCPUs (AMD EPYC).", "r²SCAN single points in our DFT code, with a search for lower electronic states, 2 runs (216 atoms): 179 to 430 s each on 16 vCPUs (AMD EPYC).", "PBEsol relaxation of the unit cell in our DFT code, with starts or steps proposed by the learned potential PET-MAD, and its Berry phases (4 atoms): 22 s on 8 vCPUs (AMD EPYC).", "PBEsol single points in our DFT code, with a search for lower electronic states, 2 runs (216 atoms): 154 to 302 s each on 16 vCPUs (AMD EPYC).", "LDA relaxation of the unit cell in our DFT code, with starts or steps proposed by the learned potential PET-MAD, and its Berry phases (4 atoms): 28 s on 8 vCPUs (AMD EPYC).", "LDA single points in our DFT code, with a search for lower electronic states, 2 runs (216 atoms): 149 to 257 s each on 16 vCPUs (AMD EPYC).", "HSE06 relaxation of the unit cell in our DFT code, with starts or steps proposed by the learned potential PET-MAD (4 atoms): 28 s on 8 vCPUs (AMD EPYC).", "HSE06 single points in our DFT code, with a search for lower electronic states, 2 runs (216 atoms): 109 to 206 s each on one H200."]}